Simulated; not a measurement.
{"material": "amorphous Al₁₃Te₈₇ oxide", "family": "optical oxide films and glasses", "design": {"base": "Te", "second": "Al", "second_percent": 13, "third": null, "third_percent": 0, "fourth": null, "fourth_percent": 0}, "nominal_atomic_percent": {"Al": 4.43, "O": 65.93, "Te": 29.64}, "method": "One cell of this glass, which learned potentials quenched from the melt and DFT then relaxed. One cell's values scatter about the glass's. Springs kept the hot anions from pairing. So fast a quench leaves more disorder than a real glass has, and the composition may really crystallise or unmix. VASP then calculated the cells in r²SCAN+rVV10 at one k-point, without spin. A cell counts as relaxed if no force is over 0.15 eV/Å. A learned potential proposes how the ions follow a strain or a field, and directions in which it slides are pinned. That can leave one cell's modulus a fifth too high. The moduli are Voigt's averages, an upper bound. Neighbours are counted within 1.32 times the cation's usual distance to its three nearest anions, and their means are over the cations. The mean bond length averages each kind of bond's median. The formation energy is from the elements' crystals and molecules, whose runs had their own cutoff and k-meshes, with no correction. The electrons' responses are plain r²SCAN's. The spectrum is of independent electrons on a finer mesh, with the empty bands raised by HSE06's shift. Tauc's line is fitted where α is 30,000 to 200,000 per cm, and no gap is given where it ends well below the cells' lowest transitions. The index is at 633 nm, from ε∞ in a finite field, with that spectrum's dispersion.", "check_against_measurements": {"summary": "Against measurements on dense films and bulk glasses of oxides and oxynitrides, this method's mean error, and its root-mean-square error in a change, were: density 1% low and 5% (45 cases); Young's modulus 18% low and 21% (29 cases); index 1% high and 3% (34 cases); dielectric constant κ 3% low and 37% (76 cases); Tauc gap 13% low and 23% (31 cases, and 1 with no value). Over amorphous materials of all sorts, they were 1% high and 2% for 50 bond lengths, and 1% high and 13% for 53 coordination numbers. No formation energy or thermal conductivity was compared.", "properties": {"density": {"bar": "met", "least_change_taken_as_resolved": "12%"}, "Young's modulus": {"bar": "missed, with an error in a change of 21% (23% among films), against a bar of 11% and 64% for predicting no change", "least_change_taken_as_resolved": "26%"}, "refractive index": {"bar": "missed, with an error in a change of 4.1% among films, against a bar of 3.5% and 19% for predicting no change", "least_change_taken_as_resolved": "7%"}, "dielectric constant κ": {"bar": "missed, with an error in a change of 37% (45% among films), against a bar of 15% and 90% for predicting no change", "least_change_taken_as_resolved": "57%"}, "Tauc gap": {"bar": "missed, with an error in a change of 23%, against a bar of 9% and 39% for predicting no change", "least_change_taken_as_resolved": "26%"}, "mean bond length": {"bar": "missed, with an error in a change of 2.7% among films, against a bar of 2% and 22% for predicting no change", "least_change_taken_as_resolved": "4%"}, "mean coordination number": {"bar": "missed, with an error in a change of 13% (15% among films), against a bar of 10% and 69% for predicting no change", "least_change_taken_as_resolved": "17%"}}}, "atoms_in_the_cell": {"Al": 6, "O": 67, "Te": 29}, "density_g_per_cm3": 5.447, "youngs_modulus_gpa": 54.322, "mean_coordination": 4.286, "mean_bond_length_angstrom": 1.94, "formation_energy_ev_per_atom": -1.405, "static_dielectric_constant": 17.569, "refractive_index": 2.149, "tauc_gap_ev": 3.447, "bulk_modulus_gpa": 40.976, "shear_modulus_gpa": 21.235, "electronic_dielectric_constant": 4.362, "hse06_gap_between_levels_at_gamma_ev": 3.626, "failures": [], "structure_from_the_learned_potential": {"cubic_cell_side_angstrom": 11.413, "positions_angstrom": {"Al": [[6.773, 6.125, 5.152], [6.707, 9.795, 11.295], [1.44, 8.612, 2.294], [5.614, 10.678, 5.562], [10.948, 1.007, 9.415], [7.153, 8.415, 2.36]], "O": [[0.247, 1.081, 7.775], [6.895, 10.168, 6.615], [8.937, 8.605, 2.659], [5.454, 8.462, 2.939], [9.911, 5.21, 10.787], [6.983, 2.189, 5.499], [2.59, 10.002, 3.026], [2.467, 0.037, 5.256], [0.256, 9.187, 3.781], [8.665, 9.925, 10.747], [7.377, 5.283, 0.711], [4.857, 0.554, 6.566], [3.725, 8.318, 10.125], [6.509, 2.983, 8.317], [2.557, 2.282, 6.311], [0.69, 10.106, 1.387], [9.932, 8.019, 9.051], [6.903, 8.002, 0.588], [7.264, 6.267, 9.494], [6.152, 4.51, 4.126], [8.463, 5.201, 4.818], [9.72, 5.573, 2.283], [9.069, 2.911, 7.039], [1.699, 1.423, 1.847], [0.87, 7.79, 9.975], [4.436, 6.102, 0.089], [6.343, 9.102, 9.659], [4.135, 3.682, 10.446], [9.732, 5.606, 7.262], [2.82, 8.71, 7.703], [6.415, 11.099, 4.109], [4.403, 9.467, 5.307], [4.905, 10.124, 0.389], [0.08, 7.369, 2.196], [3.362, 0.946, 11.122], [6.854, 0.31, 10.979], [1.451, 4.52, 6.069], [8.582, 2.795, 0.059], [2.654, 4.122, 1.295], [2.703, 7.625, 3.688], [0.168, 0.971, 11.105], [7.632, 1.374, 2.336], [9.571, 9.38, 5.239], [2.162, 5.933, 8.485], [10.82, 0.939, 5.15], [5.019, 6.687, 5.017], [7.091, 10.172, 1.704], [5.04, 2.032, 3.428], [7.221, 6.512, 3.114], [5.375, 2.367, 0.703], [4.02, 10.656, 9.238], [11.095, 10.544, 9.383], [11.03, 2.964, 9.621], [2.515, 7.975, 0.99], [3.423, 4.24, 4.126], [4.723, 6.898, 8.054], [10.235, 0.564, 2.417], [3.436, 2.015, 8.57], [0.752, 5.116, 3.475], [6.637, 5.318, 6.781], [0.579, 7.424, 7.05], [4.026, 4.442, 7.252], [7.524, 7.723, 5.502], [9.281, 11.045, 7.141], [9.149, 1.142, 9.559], [9.435, 2.898, 3.868], [11.303, 3.356, 1.379]], "Te": [[3.266, 10.344, 11.002], [5.693, 5.205, 8.36], [2.589, 9.522, 4.88], [2.566, 7.008, 6.953], [3.04, 0.567, 7.149], [10.471, 9.236, 10.554], [1.689, 3.636, 4.361], [5.997, 0.33, 2.391], [5.187, 3.097, 4.933], [0.105, 5.381, 1.641], [8.335, 8.952, 6.69], [7.503, 1.771, 7.293], [4.448, 6.908, 3.253], [7.935, 4.775, 2.638], [11.31, 6.642, 8.707], [9.797, 4.342, 5.887], [10.194, 7.953, 3.87], [8.098, 6.731, 11.097], [1.211, 2.452, 0.284], [9.053, 1.094, 3.885], [2.721, 6.852, 10.903], [0.7, 11.412, 2.759], [9.287, 3.672, 9.871], [4.894, 8.952, 8.473], [2.404, 3.634, 7.768], [11.049, 11.111, 6.565], [4.497, 4.267, 0.934], [8.645, 0.781, 0.001], [4.892, 1.846, 10.315]]}}, "structure_relaxed_by_dft": {"cubic_cell_side_angstrom": 11.458, "positions_angstrom": {"Al": [[6.823, 6.148, 5.182], [6.763, 9.831, 11.338], [1.448, 8.648, 2.307], [5.625, 10.701, 5.548], [10.94, 1.063, 9.44], [7.198, 8.45, 2.364]], "O": [[0.197, 1.133, 7.798], [6.931, 10.201, 6.572], [8.982, 8.648, 2.69], [5.506, 8.492, 2.959], [9.874, 5.23, 10.845], [7.01, 2.185, 5.516], [2.579, 10.028, 3.068], [2.477, 11.456, 5.293], [0.245, 9.224, 3.794], [8.688, 9.945, 10.776], [7.429, 5.345, 0.767], [4.871, 0.536, 6.561], [3.782, 8.331, 10.191], [6.512, 2.995, 8.299], [2.568, 2.262, 6.315], [0.701, 10.147, 1.401], [10.017, 8.092, 9.063], [6.953, 8.039, 0.595], [7.239, 6.23, 9.595], [6.197, 4.534, 4.16], [8.507, 5.205, 4.872], [9.781, 5.58, 2.324], [9.068, 2.905, 7.05], [1.658, 1.416, 1.812], [0.907, 7.876, 10.015], [4.41, 6.095, 0.119], [6.372, 9.124, 9.711], [4.135, 3.682, 10.492], [9.79, 5.579, 7.322], [2.867, 8.74, 7.759], [6.415, 11.143, 4.095], [4.399, 9.5, 5.328], [4.94, 10.183, 0.385], [0.093, 7.382, 2.237], [3.359, 0.923, 11.098], [6.893, 0.313, 11.053], [1.463, 4.507, 6.054], [8.597, 2.81, 0.062], [2.666, 4.066, 1.328], [2.762, 7.663, 3.707], [0.111, 1.021, 11.136], [7.676, 1.347, 2.314], [9.609, 9.412, 5.266], [2.158, 5.962, 8.535], [10.865, 0.939, 5.148], [5.079, 6.731, 5.029], [7.121, 10.212, 1.712], [5.101, 2.062, 3.428], [7.29, 6.543, 3.158], [5.367, 2.358, 0.679], [4.081, 10.664, 9.27], [11.08, 10.64, 9.408], [11.008, 3.011, 9.654], [2.532, 8.011, 1.002], [3.45, 4.254, 4.134], [4.693, 6.888, 8.112], [10.28, 0.546, 2.427], [3.463, 2.027, 8.564], [0.785, 5.127, 3.478], [6.642, 5.36, 6.822], [0.617, 7.47, 7.12], [4.012, 4.461, 7.272], [7.588, 7.741, 5.552], [9.306, 11.128, 7.129], [9.135, 1.179, 9.601], [9.474, 2.886, 3.843], [11.343, 3.384, 1.384]], "Te": [[3.314, 10.376, 11.025], [5.684, 5.195, 8.376], [2.589, 9.534, 4.907], [2.612, 7.035, 7.026], [3.07, 0.559, 7.149], [10.489, 9.31, 10.563], [1.722, 3.644, 4.347], [6.045, 0.317, 2.377], [5.238, 3.111, 4.935], [0.104, 5.414, 1.676], [8.366, 9.007, 6.707], [7.515, 1.773, 7.31], [4.496, 6.946, 3.279], [7.984, 4.814, 2.661], [11.413, 6.715, 8.776], [9.835, 4.351, 5.944], [10.233, 8.005, 3.907], [8.127, 6.755, 11.14], [1.168, 2.476, 0.28], [9.102, 1.094, 3.889], [2.74, 6.89, 10.969], [0.694, 0.001, 2.755], [9.272, 3.711, 9.909], [4.929, 8.96, 8.528], [2.405, 3.612, 7.752], [11.083, 11.202, 6.598], [4.491, 4.242, 0.944], [8.666, 0.825, 0.003], [4.882, 1.862, 10.341]]}}, "run_times": ["melt and quench on the learned potential PET-MAD-S 1.6 (with VASP's single points, to correct its pressure), 6 runs (97 to 102 atoms): 5,020 to 8,030 s each on 4 vCPUs (AMD EPYC, Intel Xeon).", "r²SCAN+rVV10 relaxation in VASP, 6 runs (97 to 102 atoms): 309 to 1,465 s each on 16 vCPUs (AMD EPYC, Intel Xeon).", "r²SCAN response to a field in VASP, 4 runs (97 to 102 atoms): 992 to 2,359 s each on 16 vCPUs (AMD EPYC, Intel Xeon).", "r²SCAN+rVV10 force constants in VASP, 4 runs (97 to 102 atoms): 324 to 596 s each on 16 vCPUs (AMD EPYC, Intel Xeon).", "r²SCAN+rVV10 elastic constants in VASP, 6 runs (97 to 102 atoms): 440 to 1,053 s each on 16 vCPUs (AMD EPYC, Intel Xeon).", "HSE06 levels in VASP, 4 runs (97 to 102 atoms): 136 to 215 s each on 16 vCPUs (AMD EPYC, Intel Xeon).", "r²SCAN optical spectrum in VASP, 4 runs (97 to 102 atoms): 352 to 910 s each on 16 vCPUs (AMD EPYC, Intel Xeon)."]}